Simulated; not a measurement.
{"formula": "La2PdPt4Ga3", "space_group": "P-4m2", "property": "Bader charges", "method": {"name": "r²SCAN, with Bader's analysis of the density", "program": "our DFT code", "known_error": "In our tests on over 100 crystals, our DFT code's and VASP's mean charges of an element differed by 0.01 e in the median, and by about 0.3 e at most, in perchlorates, where our DFT code's match a calculation with all the electrons."}, "notes": ["Sites are numbered by element in the order of the structure's list, and are given only where an element's atoms differ by 0.05 e or more.", "A Bader charge is not an oxidation state: in a salt it's usually smaller, and in an alloy it also counts how the atoms share the space.", "Our own script averages the atoms' charges, and gives any maximum of the density on a bond between two like atoms of a non-metal or metalloid to those atoms.", "Electrons between the atoms, as in an electride, count as an atom's unless the density has a maximum there.", "The values leave out spin–orbit coupling."], "values": {"mean_charges_e": {"La": 1.67, "Pd": -0.36, "Pt": -1.08, "Ga": 0.45}, "charges_of_unlike_sites_e": {"Pt1": -0.91, "Pt2": -0.9, "Pt3": -1.26, "Ga1": 0.4, "Ga2": 0.48}, "mean_basin_volumes_Å3": {"La": 20.7, "Pd": 18.8, "Pt": 23.0, "Ga": 14.0}}, "structure": {"cell": {"a": 4.144, "c": 11.303}, "sites": [["La", "2g", 0, 0.5, 0.242], ["Pd", "1a", 0, 0, 0], ["Pt", "1c", 0.5, 0.5, 0.5], ["Pt", "1d", 0, 0, 0.5], ["Pt", "2g", 0, 0.5, 0.8477], ["Ga", "1b", 0.5, 0.5, 0], ["Ga", "2g", 0, 0.5, 0.6272]], "relaxed_in": "r²SCAN", "starting_structure": "a calculated one from the Alexandria database"}, "ground_state": {"method": "r²SCAN", "program": "our DFT code", "energy_above_hull_meV_per_atom": 37, "magnetic_order": "none"}, "run_times": {"this_property": ["Our DFT code, r²SCAN single point with Bader charges (10 atoms, 432 k-points): 31 s on 4 vCPUs (AMD EPYC)."]}}